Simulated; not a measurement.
{"formula": "HgS", "space_group": "P6_3mc", "property": "plasma frequency and Fermi velocity", "method": {"name": "r²SCAN+rVV10", "program": "The DFT code and BoltzTraP2 26.3.1", "known_error": "In our tests on 28 metals, its plasma frequencies missed the measured ones by 13% in the median and were mostly too high, most of all in the magnets Fe and FeSn, at 1.7 and 2.6 times the measured."}, "caution": "Some of these results are doubtful; see the notes after them.", "structure": {"cell": {"a": 4.17, "c": 6.805}, "sites": [["Hg", "2b", "1/3", "2/3", 0], ["S", "2b", "1/3", "2/3", 0.3762]], "relaxed_in": "r²SCAN+rVV10", "starting_structure": "a calculated one from the Open Quantum Materials Database"}, "values": {"plasma_frequency_eV": null, "rms_fermi_velocity_1e5_m_per_s": null, "resistivity_times_mean_free_path_1e-16_ohm_m2": null}, "ground_state": {"method": "r²SCAN+rVV10", "program": "dft", "energy_above_hull_meV_per_atom": 44, "magnetic_order": "none"}, "notes_on_the_results": {"notes": ["BoltzTraP2 interpolated the bands from 2576 irreducible k-points. The sums over the Fermi surface are at 300 K, without spin–orbit coupling. The plasma frequency is Drude's, unscreened. All electrons are taken to have one mean free path λ, which isn't calculated. Correlations that make electrons heavier are left out. The figures below failed a check, so they are only a guide, and aren't given as values.", "The plasma frequency is 0.20 eV in the ab plane and 0.16 along c, with a root mean square of 0.19. The root-mean-square velocity is 4.30 × 10⁵ m/s. On their own k-mesh, these sums have 0.002 states per eV and atom at the Fermi level.", "The resistivity times λ is 7700 × 10⁻¹⁶ Ω m² in the ab plane and 11000 along c, with a harmonic mean of 8500. A product of over 999 isn't given as a value, since it is only rough, and the k-mesh's noise can make it far too low.", "With under 0.02 states per eV and atom at the Fermi level the sums are unsure, since the k-meshes may miss or misjudge such small pockets of carriers. The valence and conduction bands overlap by next to nothing, if at all, so the number of carriers depends strongly on the temperature.", "A plasma frequency under 0.2 eV may be mostly the k-mesh's noise.", "The remaining notes are on the crystal's structure and ground state.", "The crystal lies 44 meV per atom above another structure of this formula, a measured one (COD 9012082) in space group P3_221.", "The ground state's bands, in r²SCAN+rVV10, touch or overlap only slightly, and that functional can close a real gap."]}, "run_times": {"this_property": ["r²SCAN+rVV10 single point with band energies, 6 runs (4 atoms, 600 k-points): from 12 s (bands at 64 k-points) to 21 s (bands at 320 k-points) on 4 vCPUs (AMD EPYC), summing to 1.7 min.", "r²SCAN+rVV10 single point with band energies, 3 runs (4 atoms, 600 k-points): from 8 s (bands at 416 k-points) to 24 s (bands at 2,576 k-points) on 16 vCPUs (AMD EPYC), summing to 49 s.", "BoltzTraP2, band interpolation and Boltzmann transport, 5 runs (4 atoms, 4 bands): from 3 s (64 irreducible k-points) to 61 s (2,576 irreducible k-points) on 4 vCPUs (AMD EPYC), summing to 80 s.", "Together these used 25 vCPU-minutes."]}}